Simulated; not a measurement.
{"film": "amorphous Ga–Zn oxide (Ga:Zn = 1:1)", "defect": "a proton", "series": "Protons in whole cells of amorphous In–Ga–Zn oxides, from film to film", "method": "Plane-wave PAW DFT in our DFT code, at the one k-point (¼, ¼, ¼) and at the film's own fixed lattice. r²SCAN found the structures, with the middle of a smooth cutoff at 330 eV in the searches and then at 540 eV. HSE06, DD-PBE0 and HISS are single points at those structures, at 510 eV. DD-PBE0 has 1/ε∞ = 0.306 of exact exchange, by the film's calculated ε∞, and HISS is a double range-separated hybrid. An even number of electrons was relaxed without spin, and then tested for a lower magnetic state in r²SCAN, but not in the hybrids. \"HSE06, relaxed\" has each structure converged again in HSE06. The search alone was at the k-point (½, ½, ½). A site is named by the metals about its O in the perfect film. The proton was relaxed from three starts on every O, and from more on the lower ones, with no anneal of the film. The hydride was relaxed in holes throughout the cell, and again about the lowest. A minimum or a hop wasn't kept if its atoms that move over 0.5 Å are 20 or more, and form a chain across the cell, and so join their own images. A glass can relax for good when it's disturbed. So at low or limiting minima the defect was undone and the film relaxed, and any gain of over 0.05 eV was added back there, and at each minimum that is nearer to that film than to the first. That test can miss a gain, so a low site may still owe some of its depth to one. It can also find a gain that a form hadn't taken, which puts that form too high. At −1, H was also searched throughout the cell as a hydroxyl beside two electrons that metals trap, mostly by drawing two metals together as the O between them made way. That search was at (¼, ¼, ¼), and passed over any form whose undoing left the glass itself lower. Each such form has its own correction for images. It had no hops, so how fast it arises is unknown. The table's energies are r²SCAN single points at 540 eV on the search's structures. An O's lowest minimum may also be one that the search for hops came upon, and the low sites were searched hardest. The cell's lowest were relaxed again at 540 eV. A linear fit of ours, of the hybrids' energies to interatomic distances, then picked any further minima of charge +1 that a hybrid might put under the lowest, and up to three of those were converged too. One was passed over if it lay in another relaxed film, or if its own or a neighbour's undoing showed a gain in r²SCAN, or by that fit one of over half its depth in a hybrid. No value is the fit's. A formation energy has the Fermi level at the same method's conduction edge, with the atoms at rest, counts O from ½O₂ and H from ½H₂, and has Kumagai and Oba's correction for a charge's images, as the mean over the cell's converged structures at that charge. The level is the Fermi level at which the lowest forms that were found at the two charges tie, wherever they lie in the cell. It's counted from that edge, so one in the gap is negative. Lengths, charges and harmonic wavenumbers are r²SCAN's. In, Ga and Zn count as bonded to O within 2.65, 2.35 and 2.5 Å, and to H within 2.45, 2.2 and 2.25. A bond to O is broken or made if it passes that by 0.15 Å on both sides.", "film's_making": "The film is modelled by 8 cubic, periodic and stoichiometric cells of 162 atoms, with no surface and no hydrogen of their own. A learned potential cooled each from a melt, at 10 K/ps from 1,900 to 700 K, at no pressure. r²SCAN relaxed the cells to zero pressure, though a cube keeps a shear stress of about 1 GPa, and aged them: it put a vacancy (neutral, and +2) or a proton at each O, or a hydride beside each metal atom, relaxed, undid that and relaxed again, and kept any form that was over 0.04 eV lower with no O–O or metal–metal bond. A wider search can still find lower ones. A sputtered or ALD film isn't made so, and its structure may differ.", "known_errors": "In six cells of different compositions, r²SCAN's search for the proton went on with more starts at every O and about 70% more hops, which lowered the lowest site in one, by 0.06 eV. An anneal by a learned potential, of 32 ps at up to 900 K, then led to a deeper site in two, by 0.12 and 0.18 eV (9 and 15% of the long-range barrier), or in all six, by up to 0.5, if changes that span the cell count. None of those cells was of lowered density. Some of a site's depth in a hybrid may be a gain of the film's that r²SCAN lacks. The remaining tests were of defects at single sites in such films. Forms in five compositions were relaxed again in cells eight times as large, in r²SCAN at the lower cutoff and with no new search. Some bare vacancies then gave their electrons to the band, and fell by 0.4 to 1.5 eV (30% of r²SCAN's gap or more), so the small cell can hold forms that a film wouldn't. They were all three neutral ones whose filled level lay within 0.3 eV of the conduction edge, three of 13 from there to 0.7, and seven of nine at +1 within 0.6, but none of 13 deeper forms. With electrons kept at the defect, 39 levels moved by 0.05 eV (root mean square; 4% of that gap), and 81 formation energies by 0.06, but 20 others, in which more than five atoms move over 0.5 Å, by 0.18 (15%). At the same structures, 16 r²SCAN levels differed in VASP by 0.04 eV, and 40 formation energies by 0.07 (root mean squares; 3 and 5% of the gap). From each method's conduction edge, 29 levels lay on average 0.57 eV higher in r²SCAN than in the RPA with G₀W₀'s edge, and 0.40 higher in HSE06 (19 and 14% of G₀W₀'s gap). DD-PBE0's and HISS's differed from the RPA's by 2 and 5% of it (root mean squares), though their gaps are 17% wider. Those tests were made before the hydroxyl was searched at −1. With about twice the starts its energy stayed within 0.05 eV at 17 of 24 sites, fell at six, by up to 0.3 eV (about 25% of r²SCAN's gap), and rose at one, by 0.4. A site then also starts from the whole cell's other minima, which lowered about one in eight, by a median of 0.3 eV and up to 1.2. Others may be missed by as much. In cells eight times as large, 20 forms with two electrons trapped beside one H were relaxed again too. Five of the nine whose filled level lay over r²SCAN's conduction edge or within 0.3 eV of it gave them to the band, but none of 11 deeper ones. With their electrons kept, their levels moved by 0.05 eV (root mean square; 3% of r²SCAN's gap). With the hydroxyl, 13 r²SCAN levels differed in VASP by 0.02 eV (2% of the gap), and 11 lay on average 0.57 eV over the RPA's, HSE06's 0.36 over, DD-PBE0's 0.04 under and HISS's 0.06 over (19, 12, 1 and 2% of G₀W₀'s gap). The correction for images puts its whole charge at the H, which by a model of two point charges lowers its level by about 0.02 eV.", "lab_check": "We found no measured thermodynamic level or formation energy of this defect in an amorphous film, so those and their trends with composition are unchecked. r²SCAN and HSE06 make H a shallow donor in crystalline ZnO, In₂O₃ and β-Ga₂O₃, as H or muonium is observed to be, while DD-PBE0 and HISS put its (+1/−1) level 0.3 eV under β-Ga₂O₃'s conduction edge. In dense amorphous InGaZnO₄ each method makes the lowest H⁺ stabler than the lowest H⁻ up to the conduction edge, in all eight cells, and in HSE06 no neutral atom was stable at any of 58 sites, as measured carriers and muons imply. A hydroxyl beside two trapped electrons, which was searched after that check, is stabler than the cell's lowest H⁺ at the edge in one of them in DD-PBE0 and HISS, and in none in r²SCAN or HSE06. With no bar set, H⁻'s filled level there (at the 50 or so sites where it stood out from the valence band) was on average 27% shallower in HSE06 than a measured state that grows with H but may be OH's, and 3 to 6% deeper in HISS and DD-PBE0. Five of hydrogen's harmonic wavenumbers in crystalline ZnO and In₂O₃ were 5.3% from measured ones in r²SCAN (root mean square, with the stretches' anharmonicity taken out), which just misses our bar of 5%. HSE06's gap of amorphous InGaZnO₄ is 21% under measured ones, and DD-PBE0's and HISS's are 8 to 9% over.", "cell": {"name": "cell 1", "atoms": "Ga36 Zn36 O90", "side_Å": 12.61, "film's_density_g/cm³": 5.17, "defects_per_cm³": "5e+20"}, "table_in_r²SCAN": {"columns": "the O and its metals; and at its lowest minimum, H's distances to that O and to the next in Å, the furthest move of an atom of the film in Å, and the energy. Energies are in eV, over the table's lowest.", "rows": ["72 GaZn3 1.017 1.64 0.6 0.45", "73 Ga2 1.028 1.52 0.4 0.30", "74 GaZn2 0.976 2.42 0.3 0.80", "75 Ga2Zn 0.982 2.04 0.3 0.83", "76 GaZn2 0.999 1.75 0.6 0.30", "77 GaZn2 0.999 1.73 0.9 0.78", "78 GaZn3 0.969 2.35 1.1 1.13", "79 Ga2Zn 0.977 1.87 0.2 0.54", "80 GaZn3 0.971 2.30 1.2 1.31", "81 Ga3 0.973 2.42 0.7 1.27", "82 GaZn3 0.994 1.66 0.8 1.10", "83 GaZn2 0.985 1.94 0.3 0.35", "84 Ga3 0.970 2.32 0.3 1.26", "85 Ga2Zn 1.009 1.66 0.2 1.30", "86 Ga2Zn 1.028 1.55 1.1 0.57", "87 GaZn2 0.989 1.89 1.3 0.64", "88 Ga2Zn 0.996 1.72 0.2 0.37", "89 Ga3 0.981 2.46 0.3 1.59", "90 GaZn3 0.977 1.93 1.4 0.58", "91 Ga2Zn 0.985 1.93 1.2 0.27", "92 Ga2Zn 1.030 1.51 1.1 0.54", "94 Ga2Zn 0.976 1.97 0.4 0.53", "95 Ga2Zn 1.041 1.48 0.3 0.94", "96 Ga2Zn 1.016 1.58 0.2 0.88", "97 GaZn3 1.014 1.64 0.7 0.76", "98 Ga2Zn2 0.971 2.47 0.5 0.85", "99 Zn4 0.984 1.90 0.6 1.07", "100 Ga2Zn 0.988 1.84 1.2 0.64", "101 GaZn3 1.000 1.73 1.1 0.63", "102 GaZn3 1.006 1.63 0.3 0.64", "103 Ga2Zn2 0.980 1.83 0.4 0.54", "104 Ga2Zn 0.982 1.88 0.8 1.12", "105 GaZn3 1.003 1.59 0.6 0.84", "106 Zn3 0.969 2.49 0.4 0.08", "107 Ga2Zn 1.024 1.61 0.4 0.69", "108 GaZn3 0.966 2.66 1.4 0.00", "110 GaZn3 1.026 1.52 1.0 1.10", "111 Ga2Zn 0.992 1.90 0.3 0.36", "112 Ga2 0.993 1.76 0.3 0.47", "113 Ga3 1.031 1.57 0.3 0.57", "114 Ga2Zn 0.987 2.21 0.4 1.36", "116 GaZn3 0.991 1.65 1.5 0.26", "117 Ga2Zn 0.973 2.26 0.8 0.24", "118 Ga2Zn 0.977 1.98 0.7 0.74", "119 Ga2Zn 1.010 1.64 0.3 0.57", "120 GaZn3 1.025 1.55 1.6 0.53", "121 Ga3 0.975 2.65 0.2 1.24", "122 GaZn3 0.974 2.02 0.6 1.07", "123 Ga2Zn 0.994 1.85 0.5 0.66", "124 Zn3 1.020 1.63 0.7 0.59", "125 GaZn2 0.966 2.48 1.2 0.89", "126 Ga2Zn 0.992 1.94 0.5 1.02", "127 GaZn3 0.998 1.69 0.6 1.08", "128 Ga2Zn 0.975 2.26 0.6 1.05", "129 GaZn2 1.033 1.48 0.5 0.10", "130 GaZn3 0.976 2.27 0.8 0.77", "131 Ga2Zn2 0.983 2.03 0.2 0.58", "132 Ga2Zn 1.039 1.58 1.0 0.69", "133 Ga3 1.015 1.59 0.3 0.67", "134 Ga2Zn 1.020 1.55 0.9 0.41", "135 GaZn3 0.970 2.26 1.0 1.38", "136 Ga2Zn 0.985 2.20 0.5 1.21", "137 Ga2Zn2 1.004 1.65 0.8 0.75", "138 Ga2Zn2 0.966 2.57 0.7 1.26", "139 GaZn2 0.979 2.12 1.3 0.46", "140 GaZn3 0.974 2.14 0.8 1.20", "141 Ga2Zn 0.969 2.24 0.5 0.75", "142 GaZn2 1.023 1.55 0.6 0.51", "143 GaZn3 0.971 2.12 1.1 0.30", "144 Ga2Zn2 0.992 1.61 0.8 0.49", "145 GaZn3 0.998 1.89 1.2 1.22", "146 Ga2Zn 1.016 1.70 0.3 1.12", "147 Ga3 1.001 1.91 0.3 1.24", "149 Ga2Zn 0.978 2.04 0.3 0.82", "150 Ga2Zn 1.011 1.62 0.5 0.83", "151 Ga2Zn2 0.986 2.00 1.1 1.05", "152 GaZn2 1.052 1.45 0.6 0.55", "153 Zn4 0.975 1.86 0.9 0.54", "154 Zn4 0.996 1.75 0.9 0.84", "155 Ga2Zn 0.994 1.96 1.6 0.74", "156 Ga2Zn 1.042 1.52 0.5 0.89", "157 Ga3Zn 1.061 1.46 1.1 0.56", "158 Ga2Zn 0.993 1.75 0.9 0.16", "159 Ga2Zn2 0.974 2.27 0.4 0.62", "160 Ga3 1.015 1.63 0.5 0.65", "161 Ga2Zn 0.978 2.50 0.4 1.14"], "mean_eV": 0.75, "standard_deviation_eV": 0.34, "mean_by_metals_eV": {"GaZn2": "0.54 at 10 sites", "Ga2Zn": "0.75 at 32 sites", "Ga2Zn2": "0.77 at 8 sites", "Zn4": "0.82 at 3 sites", "GaZn3": "0.82 at 20 sites", "Ga3": "1.06 at 8 sites"}}, "O_on_which_no_minimum_was_kept": {"Ga2Zn": 3, "Ga3Zn": 1}, "cell's_gap_eV": {"r²SCAN": 1.7, "HSE06": 2.92, "DD-PBE0": 4.19, "HISS": 3.87, "HSE06, relaxed": 2.95}, "lowest_at_charge_+1": [{"site": "O 108 (GaZn3)", "its_metals_in_the_perfect_film_(and_how_many_O_each_has)": "Ga at 1.95 Å (4 O), Zn at 1.95 Å (4 O), Zn at 2.06 Å (4 O), Zn at 2.15 Å (5 O)", "hydrogen_is": "a hydroxyl", "hydrogen": [{"nearest_O_Å": 0.966, "next_O_Å": 2.66, "between_those_O_Å": 3.34, "nearest_O's_metals": "Zn at 2.02 Å (4 O), Zn at 2.07 Å (4 O), Zn at 2.24 Å (5 O)", "Bader_charge_e": 0.56}], "H's_wavenumbers_cm⁻¹": [3748, 803, 554], "film's_change": {"furthest_move": "Ga by 1.38 Å", "move_over_0.5_Å": "2 Ga and 2 Zn", "bonds_broken": "2 Ga–O", "bonds_made": "2 Ga–O and 2 Zn–O"}, "atoms_within_3.5_Å_xyz": "H 0.00 0.00 0.00; O 0.67 -0.04 0.70; Zn -0.27 -1.20 2.13; Zn 2.44 -0.30 -0.23; O -1.02 -2.03 -1.39; Ga -1.70 1.81 -1.14; O -2.60 0.99 0.20; Zn 0.64 1.51 2.31; O -0.22 2.84 -0.89; O -1.43 0.78 -2.64; O -0.84 0.44 3.00; O 2.73 1.44 -1.02; O -0.88 -2.84 1.36; Ga -1.42 -1.00 -2.85; O 2.44 -1.84 -1.46; Zn -2.37 1.29 2.12; Zn 0.77 -2.68 -2.04", "formation_energy_eV": {"r²SCAN": -0.61, "HSE06": -0.43, "DD-PBE0": 0.03, "HISS": -0.21, "HSE06, relaxed": -0.41}}, {"site": "O 106 (Zn3)", "its_metals_in_the_perfect_film_(and_how_many_O_each_has)": "Zn at 1.84 Å (4 O), Zn at 1.85 Å (4 O), Zn at 1.94 Å (4 O)", "hydrogen_is": "a hydroxyl", "hydrogen": [{"nearest_O_Å": 0.969, "next_O_Å": 2.49, "between_those_O_Å": 2.79, "nearest_O's_metals": "Zn at 1.95 Å (4 O), Zn at 1.95 Å (4 O), Zn at 2.36 Å (4 O)", "Bader_charge_e": 0.59}], "H's_wavenumbers_cm⁻¹": [3683, 902, 693], "film's_change": {"furthest_move": "Zn by 0.39 Å"}, "atoms_within_3.5_Å_xyz": "H 0.00 0.00 0.00; O -0.20 -0.71 0.63; Zn 2.14 -0.48 0.82; Zn -1.37 -2.00 -0.26; O 2.04 -1.01 -1.01; Zn -0.76 -0.03 2.37; O 1.90 1.41 0.79; O -0.90 2.53 -0.49; Zn -2.29 1.30 -0.96; O -2.71 -0.62 -1.14; Zn 1.35 -2.76 -0.98; O -1.86 1.61 2.09; O -0.11 1.69 -2.96; O -0.48 -3.10 -1.50; Ga -1.15 3.06 1.23", "formation_energy_eV": {"r²SCAN": -0.53, "HSE06": -0.29, "DD-PBE0": 0.22, "HISS": 0.08, "HSE06, relaxed": -0.27}}], "lowest_H⁻_at_charge_−1,_from_153_starts": [{"hydrogen_is": "H on metal", "hydrogen": [{"nearest_O_Å": 2.503, "its_metals": "Zn at 1.58 Å (3 O), Zn at 1.68 Å (3 O)", "Bader_charge_e": -0.39}], "H's_wavenumbers_cm⁻¹": [1796, 1080, 622], "film's_change": {"furthest_move": "Zn by 0.64 Å", "move_over_0.5_Å": "1 Zn and 1 O", "bonds_broken": "3 Zn–O", "bonds_made": "1 Zn–O"}, "atoms_within_3.5_Å_xyz": "H 0.00 0.00 0.00; Zn 1.18 -0.71 0.77; Zn -1.56 -0.59 0.21; O -2.01 1.35 0.63; O -1.77 -1.09 -1.67; Ga -0.14 -1.03 -2.52; O 1.09 -2.08 -1.51; O 0.23 -2.22 1.80; O 0.57 0.64 -2.76; O 2.60 1.05 -0.76; O 1.44 0.24 2.54; O 0.76 2.94 0.72; Zn 0.68 -3.28 -0.07; Ga -1.14 3.18 0.45; O 3.09 -1.15 0.84", "formation_energy_eV": {"r²SCAN": 0.1, "HSE06": -0.19, "DD-PBE0": -0.79, "HISS": -0.83, "HSE06, relaxed": -0.21}}, {"hydrogen_is": "H on metal", "hydrogen": [{"nearest_O_Å": 2.535, "its_metals": "Zn at 1.62 Å (3 O), Zn at 1.66 Å (3 O)", "Bader_charge_e": -0.43}], "H's_wavenumbers_cm⁻¹": [1826, 931, 538], "film's_change": {"furthest_move": "O by 1.43 Å", "move_over_0.5_Å": "6 O, 5 Zn and 1 Ga", "bonds_broken": "1 Ga–O and 5 Zn–O", "bonds_made": "1 Ga–O and 4 Zn–O"}, "atoms_within_3.5_Å_xyz": "H 0.00 0.00 0.00; Zn -0.76 -0.30 1.39; Zn 1.52 0.58 -0.32; O 1.69 -0.96 -1.63; O -1.70 1.60 1.08; Zn -0.02 -1.76 -2.10; O -1.89 -1.35 -1.51; O -1.82 -1.95 1.28; O 2.81 -0.05 1.03; O 1.60 2.33 -1.12; O 0.22 -0.69 3.03; Ga -2.14 2.31 -0.66; O 1.32 1.92 2.43; Zn -0.63 2.09 2.68; O -2.09 1.49 -2.34", "formation_energy_eV": {"r²SCAN": 0.27, "HSE06": -0.04, "DD-PBE0": -0.65, "HISS": -0.7, "HSE06, relaxed": -0.06}}], "level_(+1/−1)_with_H⁻_alone_at_−1,_from_the_conduction_edge_eV": {"r²SCAN": 0.36, "HSE06": 0.12, "DD-PBE0": -0.41, "HISS": -0.31, "HSE06, relaxed": 0.1}, "methods_agree_on_its_sign": false, "lowest_hydroxyls_beside_two_trapped_electrons_at_charge_−1,_from_374_starts": [{"hydrogen_is": "a hydroxyl", "hydrogen": [{"nearest_O_Å": 0.988, "next_O_Å": 1.76, "between_those_O_Å": 2.74, "nearest_O's_metals": "Ga at 1.93 Å (5 O), Zn at 2.05 Å (5 O)", "Bader_charge_e": 0.61}], "trapped_electrons": {"of_the_highest_filled_level": "Ga with 3 O has 16% (and gains 0.61 e), Ga with 3 O has 15% (and gains 0.57 e)", "closest_of_those_metals": "Ga–Ga at 2.41 Å, against 3.17 in the perfect film"}, "H's_wavenumbers_cm⁻¹": [3263, 1124, 950], "film's_change": {"furthest_move": "O by 1.51 Å", "move_over_0.5_Å": "1 O, 2 Ga and 1 Zn", "bonds_broken": "2 Ga–O", "bonds_made": "1 Ga–O and 1 Zn–O"}, "atoms_within_3.5_Å_xyz": "H 0.00 0.00 0.00; O 0.13 -0.94 0.28; O -0.38 1.71 -0.21; Ga 0.92 -1.83 -1.24; Ga -2.01 1.37 0.65; Zn -1.70 -1.86 0.26; O -2.54 -0.06 -0.33; Ga 2.28 -0.67 1.24; O 1.97 1.21 1.47; O 2.53 -0.97 -0.60; Ga 1.02 2.60 0.59; O -1.08 -2.48 -1.65; O 0.82 -1.16 -2.96; Zn -0.85 2.64 -1.94; O -2.09 1.15 2.50; O -1.15 0.68 -3.22", "formation_energy_eV": {"r²SCAN": 0.14, "HSE06": -0.03, "DD-PBE0": -0.48, "HISS": -0.15, "HSE06, relaxed": -0.06}, "notes": ["It came from the search at a single site, whose runs are in that one's record.", "The film doesn't go back once this form is undone, but in r²SCAN stays 0.68 eV over where it began, which could hide a gain of its own."]}, {"hydrogen_is": "a hydroxyl", "hydrogen": [{"nearest_O_Å": 0.973, "next_O_Å": 1.88, "between_those_O_Å": 2.85, "nearest_O's_metals": "Zn at 1.95 Å (4 O), Zn at 1.96 Å (4 O)", "Bader_charge_e": 0.58}], "trapped_electrons": {"of_the_highest_filled_level": "Zn with 3 O has 26% (and gains 0.60 e), Zn with 3 O has 21% (and gains 0.44 e)", "closest_of_those_metals": "Zn–Zn at 2.40 Å, against 2.93 in the perfect film"}, "H's_wavenumbers_cm⁻¹": [3552, 1050, 638], "film's_change": {"furthest_move": "Ga by 1.18 Å", "move_over_0.5_Å": "2 Ga, 4 O and 3 Zn", "bonds_broken": "1 Ga–O and 3 Zn–O", "bonds_made": "1 Ga–O and 2 Zn–O"}, "atoms_within_3.5_Å_xyz": "H 0.00 0.00 0.00; O 0.54 0.45 0.67; O -0.99 -1.16 -1.11; Zn -0.18 -0.20 2.37; Zn 2.40 0.55 0.05; Zn 0.82 -1.82 -1.79; O -0.91 -1.94 1.70; Ga -2.01 -1.96 0.24; Ga -1.38 -0.14 -2.59; O 2.49 -0.98 -1.23; O -1.44 1.65 -2.38; Ga -1.65 2.68 -0.86; O -2.68 1.95 0.41", "formation_energy_eV": {"r²SCAN": 0.35, "HSE06": 0.07, "DD-PBE0": -0.45, "HISS": -0.29, "HSE06, relaxed": 0.04}, "notes": ["Here, in r²SCAN, the highest filled level lies over the conduction edge or within 0.3 eV of it, so in a larger cell the band may take its electrons.", "The film doesn't go back once this form is undone, but in r²SCAN stays 0.19 eV over where it began, which could hide a gain of its own."]}, {"hydrogen_is": "a hydroxyl", "hydrogen": [{"nearest_O_Å": 0.997, "next_O_Å": 2.66, "between_those_O_Å": 3.26, "nearest_O's_metals": "Zn at 1.93 Å (4 O), Zn at 1.97 Å (4 O), Zn at 2.08 Å (4 O)", "Bader_charge_e": 0.5}], "trapped_electrons": {"of_the_highest_filled_level": "Ga with 3 O has 20% (and gains 0.74 e), Zn with 3 O has 15% (and gains 0.34 e)", "closest_of_those_metals": "Ga–Zn at 2.43 Å, against 3.28 in the perfect film"}, "H's_wavenumbers_cm⁻¹": [3015, 985, 921], "film's_change": {"furthest_move": "O by 0.97 Å", "move_over_0.5_Å": "3 O and 2 Zn", "bonds_broken": "1 Ga–O and 1 Zn–O"}, "atoms_within_3.5_Å_xyz": "H 0.00 0.00 0.00; O 0.02 0.25 -0.97; Zn 0.28 0.79 1.95; Ga 1.09 -1.43 1.41; Zn 1.57 1.39 -1.05; Zn -1.70 1.10 -1.42; Zn 0.84 -1.46 -1.81; O -1.50 1.46 1.65; O 1.55 2.03 0.87; O 2.01 -1.86 -0.29; O -2.96 -0.05 -0.45; Ga -2.89 0.30 1.35; O 3.37 0.65 -0.65; O -0.05 -2.78 2.12", "formation_energy_eV": {"r²SCAN": 0.43, "HSE06": 0.14, "DD-PBE0": -0.4, "HISS": -0.34, "HSE06, relaxed": 0.12}, "notes": ["Here, in r²SCAN, the highest filled level lies over the conduction edge or within 0.3 eV of it, so in a larger cell the band may take its electrons.", "The film doesn't go back once this form is undone, but in r²SCAN stays 0.07 eV over where it began, which could hide a gain of its own."]}, {"hydrogen_is": "a hydroxyl", "hydrogen": [{"nearest_O_Å": 0.973, "next_O_Å": 2.08, "between_those_O_Å": 2.98, "nearest_O's_metals": "Zn at 1.95 Å (4 O), Zn at 1.97 Å (4 O)", "Bader_charge_e": 0.59}], "trapped_electrons": {"of_the_highest_filled_level": "Ga with 3 O has 28% (and gains 0.90 e), Zn with 3 O has 13% (and gains 0.22 e)", "closest_of_those_metals": "Ga–Zn at 2.39 Å, against 2.84 in the perfect film"}, "H's_wavenumbers_cm⁻¹": [3589, 908, 836], "film's_change": {"furthest_move": "O by 1.76 Å", "move_over_0.5_Å": "3 O and 1 Zn", "bonds_broken": "2 Ga–O and 1 Zn–O", "bonds_made": "2 Zn–O"}, "atoms_within_3.5_Å_xyz": "H 0.00 0.00 0.00; O -0.08 -0.31 0.92; O 0.74 -0.10 -1.94; Zn 1.48 -1.36 1.43; Zn -1.29 -1.86 1.09; Ga 0.07 -1.83 -1.79; O -1.05 2.33 -0.65; O -1.48 -2.15 -0.86; Ga -0.69 2.55 1.15; O 2.89 0.27 -0.03; O 1.16 2.32 1.43; O 1.39 -2.73 -0.78; Ga 2.58 0.21 -1.97; Ga 2.49 2.10 0.19; Zn -2.57 1.42 -1.68", "formation_energy_eV": {"r²SCAN": 0.44, "HSE06": 0.14, "DD-PBE0": -0.42, "HISS": -0.35, "HSE06, relaxed": 0.12}, "notes": ["The film doesn't go back once this form is undone, but in r²SCAN stays 0.61 eV over where it began, which could hide a gain of its own."]}], "that_level_with_the_lower_of_H⁻_and_a_hydroxyl_beside_two_trapped_electrons_eV": {"r²SCAN": 0.36, "HSE06": 0.12, "DD-PBE0": -0.41, "HISS": -0.31, "HSE06, relaxed": 0.1}, "methods_agree_on_that_one's_sign": false, "notes": ["The defect was undone at 65 minima of charge +1, and the film gained under 0.05 eV at each."], "run_times": ["rough r²SCAN relaxations of a search, in our DFT code, 172 runs (162 to 163 atoms): 52 to 3,252 s each on 4 vCPUs (AMD EPYC, Intel Xeon).", "r²SCAN single points at the search's sites, with the search for lower states, in our DFT code, 4 runs (163 atoms): 13 to 110 s each on one H100.", "r²SCAN single points at the search's sites, with the search for lower states, in our DFT code (163 atoms): 2,948 s on 8 vCPUs (Intel Xeon).", "r²SCAN relaxation and single point, in our DFT code, 15 runs (162 to 163 atoms): 131 to 458 s each on 8 vCPUs (AMD EPYC, Intel Xeon).", "single points in HSE06, DD-PBE0, HISS, with the search for lower states, in our DFT code, 25 runs (162 to 163 atoms): 36 to 80 s each on one H100.", "HSE06 relaxation and single point, in our DFT code, 10 runs (162 to 163 atoms): 20 to 33 s each on one H100.", "single points in r²SCAN, HSE06, DD-PBE0, HISS, with the search for lower states, in our DFT code (162 atoms): 133 s on one H100.", "single points in HSE06, with the search for lower states, in our DFT code (162 atoms): 36 s on one H100.", "the whole cell's rough r²SCAN force constants, by finite differences, in our DFT code, 7 runs (163 atoms): 4,985 to 20,597 s each on 4 vCPUs (AMD EPYC, Intel Xeon).", "single points in HSE06, DD-PBE0, HISS, with the search for lower states, in our DFT code, 3 runs (163 atoms): 723 to 921 s each on 16 vCPUs (AMD EPYC, Intel Xeon).", "HSE06 relaxation and single point, in our DFT code, 2 runs (163 atoms): 552 to 578 s each on 16 vCPUs (AMD EPYC).", "the whole cell's rough r²SCAN force constants, by finite differences, in our DFT code, 15 runs (163 atoms): 106 to 161 s each on one H100.", "r²SCAN saddle search and single point, in our DFT code, 16 runs (163 atoms): 180 to 694 s each on 8 vCPUs (AMD EPYC, Intel Xeon).", "HSE06 saddle search and single point, in our DFT code, 15 runs (163 atoms): 22 to 38 s each on one H100.", "HSE06 saddle search and single point, in our DFT code (163 atoms): 735 s on 16 vCPUs (Intel Xeon).", "the molecule H₂ in each method, in our DFT code (2 atoms): 50 s on one H200.", "r²SCAN force constants by finite differences, in our DFT code, 11 runs (163 atoms): 306 to 718 s each on 8 vCPUs (AMD EPYC, Intel Xeon)."]}